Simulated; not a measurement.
{"formula": "Sc8Ru2Au", "space_group": "Imm2", "property": "Bader charges", "method": {"name": "r²SCAN, with Bader's analysis of the density", "program": "our DFT code", "known_error": "In our tests on over 100 crystals, our DFT code's and VASP's mean charges of an element differed by 0.01 e in the median, and by about 0.3 e at most, in perchlorates, where our DFT code's match a calculation with all the electrons."}, "notes": ["Sites are numbered by element in the order of the structure's list, and are given only where an element's atoms differ by 0.05 e or more.", "A Bader charge is not an oxidation state: in a salt it's usually smaller, and in an alloy it also counts how the atoms share the space.", "Our own script averages the atoms' charges, and gives any maximum of the density on a bond between two like atoms of a non-metal or metalloid to those atoms.", "Electrons between the atoms, as in an electride, count as an atom's unless the density has a maximum there.", "The values leave out spin–orbit coupling."], "structure": {"cell": {"a": 4.806, "b": 14.636, "c": 6.425}, "sites": [["Sc", "2a", 0, 0, 0], ["Sc", "2b", 0, 0.5, 0.2099], ["Sc", "4d", 0, 0.1613, 0.6303], ["Sc", "4d", 0, 0.2089, 0.095], ["Sc", "4d", 0, 0.3883, 0.7751], ["Ru", "4d", 0, 0.3296, 0.3988], ["Au", "2a", 0, 0, 0.4177]], "relaxed_in": "r²SCAN", "starting_structure": "a calculated one from the Alexandria database"}, "values": {"mean_charges_e": {"Sc": 1.3, "Ru": -3.6, "Au": -3.23}, "charges_of_unlike_sites_e": {"Sc1": 1.29, "Sc2": 1.37, "Sc3": 1.4, "Sc4": 1.19, "Sc5": 1.29}, "mean_basin_volumes_Å3": {"Sc": 13.3, "Ru": 40.1, "Au": 39.4}}, "ground_state": {"method": "r²SCAN", "program": "our DFT code", "energy_above_hull_meV_per_atom": 23, "magnetic_order": "none"}, "run_times": {"this_property": ["Our DFT code, r²SCAN single point with Bader charges (11 atoms, 432 k-points): 36 s on 16 vCPUs (Intel Xeon)."]}}